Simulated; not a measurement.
{"formula": "TiFe3Ni12", "space_group": "P4/mmm", "property": "relaxed structure and formation energy", "method": {"name": "r²SCAN", "program": "dft", "known_error": "On magnetic metals in our tests, it missed measured formation enthalpies by 0.08 eV per atom and volumes by 2% on average. Its competing phases and elements may have used any of our builds. Put on one zero, their energies agreed within 0.13 meV per atom in nine of ten, but about one magnetic run in fifty ended in another state."}, "notes": ["A learned potential took the relaxation's first steps, and DFT finished it. No distortion of lower symmetry was looked for, except any that an order of spins or orbitals brings, so the crystal may be unstable against one.", "The hull is built from a list of measured and predicted phases of these elements, in the same method. Most of those were relaxed by a learned potential and then loosely by DFT, which in a few left the potential's cell as it was.", "In our tests the cohesive energies of 22 transition metals missed by 0.4 eV per atom on average, and a compound carries its elements' errors in proportion.", "The states at the Fermi level are averaged over about 0.1 eV.", "A label such as Fe1 counts that element's sites, in the structure's order.", "The formation energy is relative to ω-Ti (lower in r²SCAN than its usual form), ferromagnetic bcc Fe and ferromagnetic fcc Ni.", "Our list of phases has no other structure of this formula, so none was compared.", "r²SCAN puts the magnetic metals Cr, Fe and Co too low in energy beside many of their compounds, so one that has been made can seem unstable, most of all where that element is among its competing phases. In our tests, the formation energies of CoSb, Co₂P, Zr₂Co, HfCo₂, FeGe, FeSi and Cr₃Si lay about 0.1 to 0.2 eV per atom above measured ones, but those of Pt's alloys with Cr or Fe (CrPt₃, FePt, FePt₃ and Fe₃Pt) lay about as far below.", "r²SCAN can give a metal moments that are too large, or that the real one lacks, and can choose the wrong order."], "caution": "Some of these results are doubtful; see the notes after them.", "values": {"formation_energy_eV_per_atom": -0.197, "energy_above_hull_meV_per_atom": 17, "cohesive_energy_eV_per_atom": 4.85, "band_gap_eV": 0.0, "states_at_fermi_level_per_eV_per_atom": 0.59, "unenhanced_sommerfeld_coefficient_mJ_per_K2_per_mol_of_atoms": 1.4, "density_g_per_cm3": 8.67, "volume_Å3_per_atom": 11.0, "magnetic_order": "ferromagnetic", "kind_of_order_is_decided_in_this_method": false, "net_moment_μB_per_formula_unit": 16.3, "dimensions_of_bonding": 3, "is_polar": false, "nearest_neighbours_Å": {"Fe–Ni": 2.48, "Ni–Ni": 2.48, "Ti–Ni": 2.49}, "neighbours": {"Ti": "12 Ni (4 at 2.49 and 8 at 2.54 Å) [cuboctahedron]", "Fe1 and Fe2": "12 Ni at 2.48 to 2.50 Å [cuboctahedron]", "Ni1": "4 Ti at 2.49 Å and 8 Ni at 2.54 Å [cuboctahedron]", "Ni2, Ni3 and Ni5": "8 Ni at 2.48 to 2.49 Å and 4 Fe at 2.48 to 2.50 Å [cuboctahedron]", "Ni4": "8 Ni (2 at 2.48, 4 at 2.49 and 2 at 2.54 Å), 2 Fe at 2.49 Å and 2 Ti at 2.54 Å [cuboctahedron]"}, "shortest_distances_of_other_pairs_Å": {"Fe–Fe": 3.49, "Ti–Ti": 3.53, "Ti–Fe": 3.58}, "lowest_mixture_of_other_formulas": [{"formula": "FeNi3", "space_group": "Pm-3m", "share_of_atoms": 0.75, "formation_energy_eV_per_atom": -0.13, "structure_is_from": "the Materials Project"}, {"formula": "TiNi3", "space_group": "P6_3/mmc", "share_of_atoms": 0.25, "formation_energy_eV_per_atom": -0.465, "structure_is_from": "the Materials Project"}], "energy_above_that_mixture_meV_per_atom": 17}, "structure": {"cell": {"a": 3.528, "c": 14.142}, "sites": [["Ti", "1a", 0, 0, 0], ["Fe", "1b", 0, 0, 0.5], ["Fe", "2g", 0, 0, 0.2531], ["Ni", "1c", 0.5, 0.5, 0], ["Ni", "1d", 0.5, 0.5, 0.5], ["Ni", "2h", 0.5, 0.5, 0.2518], ["Ni", "4i", 0, 0.5, 0.1288], ["Ni", "4i", 0, 0.5, 0.3761]], "relaxed_in": "r²SCAN", "before_relaxation": {"source": "a calculated one from the Alexandria database", "space_group": "P4/mmm", "cell": {"a": 3.561, "c": 14.239}, "sites": [["Ti", "1a", 0, 0, 0], ["Fe", "1b", 0, 0, 0.5], ["Fe", "2g", 0, 0, 0.253], ["Ni", "1c", 0.5, 0.5, 0], ["Ni", "1d", 0.5, 0.5, 0.5], ["Ni", "2h", 0.5, 0.5, 0.2519], ["Ni", "4i", 0, 0.5, 0.1287], ["Ni", "4i", 0, 0.5, 0.3761]]}}, "notes_on_the_results": {"notes": ["The relaxed crystal is itself among the listed phases, one from Alexandria.", "The magnetic order is undecided, since the lowest states are too close to rank with confidence."]}, "run_times": {"relaxation_and_ground_state": ["The learned potential PET-OMat, first guess at the structure, which DFT may not use (16 atoms): 14 s on 4 vCPUs (Intel Xeon).", "r²SCAN single point, 6 runs (16 atoms): from 15 s (50 k-points, spin-polarised) to 59 s (256 k-points, spin-polarised, light settings) on 4 vCPUs (Intel Xeon), summing to 2.9 min.", "r²SCAN single point, 15 runs (spin-polarised): from 24 s (32 atoms, 128 k-points, light settings) to 2.7 min (32 atoms, 676 k-points) on 16 vCPUs (Intel Xeon), summing to 14 min.", "r²SCAN relaxation, 2 runs (spin-polarised, 5 steps): 31 s (16 atoms, 256 k-points) and 3.5 min (32 atoms, 676 k-points) on 16 vCPUs (Intel Xeon).", "r²SCAN single point with band energies (16 atoms, 1,352 k-points, bands at 141 k-points, spin-polarised): 92 s on 16 vCPUs (Intel Xeon).", "Together these used 5.4 vCPU-hours."]}}